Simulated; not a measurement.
{"case": "Cu as an interstitial at the interface of Ge on Si(001)", "method": "The results below are calculated by density functional theory, and not measured. Each follows the name of its functional. The learned potential PET-MAD relaxed 128 starting structures. From its lowest, the roomiest holes and displacements of the best, r²SCAN in our DFT code (PAW, 500 eV, Gaussian smearing of 0.1 eV) relaxed 44 to 0.02 eV/Å on a shifted 3×3 k-mesh, and gave the listed sites' values on 7×7. The cell keeps the clean superlattice's size. HSE06, also in our DFT code, ran on the whole cell at r²SCAN's structures. Its value is its difference from r²SCAN on 3×3, added to r²SCAN's. Taking that on 2×2 instead moves the energies and shifts that are given by up to 0.08 eV. Band edges are the bulk crystal's in the same functional, placed in the cell by the potential at its atoms. For the lower density, only each region's lowest site, and any undistorted rival of a distorted one, were relaxed again by r²SCAN in a wider cell, with spin where they had it and values on 4×4. The meshes leave a change of under about 0.03 eV between the densities unresolved. A site has spin only where a moment is given. Nothing has spin–orbit coupling.", "check_against_measurements": "Eight partition energies, of B, P and As between Si or Ge and SiGe and of Be and Zn at junctions on GaAs and InP, were compared with values worked out from measured concentrations, after scaling to the measured alloy where that differed. r²SCAN had the preferred side right in all eight and missed them by 0.05 eV (root mean square), and HSE06 by 0.07 eV, against 0.12 eV for guessing no preference. Arsenic was tested only against Ge, and the values on Si are means over two ordered alloys, of which that with 25% Ge gave P no preference. No measurement tested the segregation energies to the interface itself, the shifts, the offsets, any interstitial, any other dopant or host, or any other sort of junction.", "numerical_checks": "In 13 cases at such junctions, r²SCAN single points in VASP came within 0.02 eV of our DFT code's for one segregation energy each and any shift, and a finer k-mesh moved those by up to 0.02 eV. A longer search found no lower site for that energy. In eight more, with Li, Na, Cu, Br, Tl, Pb, Sc and Cd, r²SCAN in VASP came within 0.03 eV.", "limits": "This is one ordered interface at 0 K, with one dopant atom in each cell. It has no steps, dislocations, vacancies, clusters or second phases, which can dominate a real sample, and nothing tests whether so much of the dopant would dissolve.", "interface": "Calculated figures here are r²SCAN's, unless another method is named. The cell is a coherent (001) superlattice of 27 Å of Si and 29 Å of Ge, in the diamond structure, at r²SCAN's lattice constant of Si (a = 5.444 Å). The Ge is compressed by 4.1% in the plane. In r²SCAN the clean cell has a gap of only 0.17 eV on a k-mesh through Γ, so a small shift of the bands can move charge between the layers. The atoms and the period were relaxed in r²SCAN from the ideal lattice's sites. No intermixed or stepped interface was tried, and there are no dislocations.", "definitions": "The segregation energy is that of the cell with Cu on the lowest site found at the interface, less that with it on the lowest found in one side's interior, both as an interstitial. It is negative where the dopant prefers the interface, which reaches from about 2.7 Å under the boundary to 2.9 Å over it. The boundary is the height at which Si, below, meets Ge. The energies in sites count from that lowest site at the interface. Every cell is neutral and has one dopant, so in an interior too the dopants form a sheet. Its carriers can pass to the other side, 1 to 2 nm away, so that reference isn't a bulk crystal's at a set Fermi level. The shift is the rise that the dopant gives to the bands of Ge against those of Si, from the electrostatic potential at each side's deep atoms, followed along its slope to the boundary. Only one of the cell's two interfaces is doped. An offset is the edge of Ge less that of Si. Cu was also tried in place of Ge or Si, with DFT only where the potential put that near the lowest. Sites that replace different atoms are compared at the chemical potentials that the crystals Si and Ge set.", "warnings": ["Some of these results are doubtful; see the notes after them."], "dopant_density_in_1e14_per_cm2": 1.69, "segregation_energy_eV": {"from the interior of Si": {"r2SCAN": 0.03, "HSE06": 0.03}, "from the interior of Ge": {"r2SCAN": -0.54, "HSE06": -0.38}}, "band_offset_shift_eV": {"r2SCAN": null, "HSE06": null}, "lowest_site_at_the_interface": {"relaxed_in": "r2SCAN", "place": "the interface", "sort": "as an interstitial", "height_over_the_boundary_A": -2.2, "neighbours": "9 Si at 2.38 to 2.74 Å and 1 Ge at 2.92 Å"}, "partition_energy_eV": {"inside Ge less inside Si": {"r2SCAN": 0.58, "HSE06": 0.4}}, "band_offsets_eV": {"r2SCAN": {"clean": {"valence": 0.81, "conduction": 0.32}}, "HSE06": {"clean": {"valence": 0.87, "conduction": 0.27}}}, "at_a_lower_density_in_r2SCAN": {"dopant_density_in_1e14_per_cm2": 0.84, "segregation_energy_eV": {"from the interior of Si": 0.05, "from the interior of Ge": -0.52}, "band_offset_shift_eV": null, "neighbours_at_the_interface": "9 Si at 2.38 to 2.74 Å and 1 Ge at 2.92 Å"}, "over_all_sorts_of_site_in_r2SCAN": {"lowest_sort": {"at the interface": "in place of Ge", "inside Si": "as an interstitial", "inside Ge": "in place of Ge"}, "segregation_energy_eV": {"from the interior of Si": -0.35, "from the interior of Ge": 0.15}, "band_offset_shift_eV": null}, "sites": [{"relaxed_in": "r2SCAN", "place": "the interior of Si", "sort": "as an interstitial", "height_over_the_boundary_A": -14.3, "neighbours": "10 Si at 2.41 to 2.74 Å", "counts_as_the_interface": false, "energy_eV": {"r2SCAN": -0.03}}, {"relaxed_in": "r2SCAN", "place": "the interior of Si", "sort": "as an interstitial", "height_over_the_boundary_A": -11.6, "neighbours": "10 Si at 2.41 to 2.75 Å", "counts_as_the_interface": false, "energy_eV": {"r2SCAN": -0.03, "HSE06": -0.03}}, {"relaxed_in": "r2SCAN", "place": "the interface", "sort": "as an interstitial", "height_over_the_boundary_A": -2.2, "neighbours": "9 Si at 2.38 to 2.74 Å and 1 Ge at 2.92 Å", "counts_as_the_interface": true, "energy_eV": {"r2SCAN": 0.0, "HSE06": 0.0}, "band_offset_shift_eV": {"r2SCAN": null, "HSE06": null}}, {"relaxed_in": "r2SCAN", "place": "the interface", "sort": "as an interstitial", "height_over_the_boundary_A": -0.9, "neighbours": "5 Si at 2.34 to 2.59 Å and 2 Ge at 2.47 to 2.65 Å", "counts_as_the_interface": true, "energy_eV": {"r2SCAN": 0.18}, "band_offset_shift_eV": {"r2SCAN": null}}, {"relaxed_in": "r2SCAN", "place": "the interface", "sort": "as an interstitial", "height_over_the_boundary_A": 0.5, "neighbours": "3 Si at 2.35 to 2.56 Å and 6 Ge at 2.58 to 2.76 Å", "counts_as_the_interface": true, "energy_eV": {"r2SCAN": 0.29}, "band_offset_shift_eV": {"r2SCAN": null}}, {"relaxed_in": "r2SCAN", "place": "the interface", "sort": "as an interstitial", "height_over_the_boundary_A": 2.0, "neighbours": "8 Ge at 2.42 to 2.76 Å and 1 Si at 2.68 Å", "counts_as_the_interface": true, "energy_eV": {"r2SCAN": 0.51}, "band_offset_shift_eV": {"r2SCAN": null}}, {"relaxed_in": "r2SCAN", "place": "the second atomic layer of Ge", "sort": "in place of Ge", "height_over_the_boundary_A": 2.2, "neighbours": "4 Ge at 2.35 Å", "replaces_atom": 85, "counts_as_the_interface": true, "energy_eV": {"r2SCAN": -0.39, "HSE06": -0.16}, "band_offset_shift_eV": {"r2SCAN": null, "HSE06": null}}, {"relaxed_in": "r2SCAN", "place": "the interior of Ge", "sort": "as an interstitial", "height_over_the_boundary_A": 13.8, "neighbours": "10 Ge at 2.49 to 2.96 Å", "counts_as_the_interface": false, "energy_eV": {"r2SCAN": 0.54}}, {"relaxed_in": "r2SCAN", "place": "the interior of Ge", "sort": "in place of Ge", "height_over_the_boundary_A": 13.8, "neighbours": "4 Ge at 2.34 Å", "replaces_atom": 117, "counts_as_the_interface": false, "energy_eV": {"r2SCAN": -0.54}}, {"relaxed_in": "r2SCAN", "place": "the interior of Ge", "sort": "as an interstitial", "height_over_the_boundary_A": 15.3, "neighbours": "10 Ge at 2.48 to 2.96 Å", "counts_as_the_interface": false, "energy_eV": {"r2SCAN": 0.54, "HSE06": 0.38}}], "change_in_an_electrons_potential_energy": {"about": "In r²SCAN, with the dopant on that lowest site: the median over the other atoms in slices of 4 Å, against the deep atoms of Si.", "height_over_the_boundary_A": [-26, -22, -18, -14, -10, -6, -2, 2, 7, 10, 14, 18, 22, 25, 28], "eV": [-0.01, 0.01, 0.02, 0.01, -0.01, -0.09, -0.26, -0.13, -0.1, -0.08, -0.07, -0.05, -0.04, -0.02, -0.02]}, "why_null": ["For r²SCAN's shift, HSE06's shift, the lower density's shift, the shift over all sorts of site and a shift in sites: the doped cell has a partly filled band or bent bands, so that the shift depends on where it's read."], "structures": {"about": "Cartesian positions in Å, both relaxed in r²SCAN. The doped one has the lowest site at the interface, and began from PET-MAD's relaxed structure. Atoms count from 1.", "cell": [[7.6995, 0.0, 0.0], [0.0, 7.6995, 0.0], [0.0, 0.0, 56.3538]], "boundary_z": 27.24, "clean": ["Si -0.001 0.001 0.698", "Si -0.001 3.850 0.698", "Si 3.849 0.000 0.698", "Si 3.849 3.850 0.699", "Si 1.924 0.000 2.054", "Si 1.924 3.850 2.054", "Si 5.774 0.000 2.054", "Si 5.774 3.850 2.054", "Si 1.924 1.925 3.415", "Si 1.924 5.775 3.416", "Si 5.774 1.925 3.415", "Si 5.774 5.775 3.416", "Si -0.001 1.925 4.776", "Si -0.001 5.775 4.776", "Si 3.849 1.925 4.776", "Si 3.849 5.775 4.776", "Si -0.001 0.000 6.136", "Si -0.001 3.850 6.136", "Si 3.849 0.000 6.137", "Si 3.849 3.850 6.136", "Si 1.924 0.000 7.497", "Si 1.924 3.850 7.497", "Si 5.774 0.001 7.497", "Si 5.774 3.850 7.497", "Si 1.924 1.925 8.858", "Si 1.924 5.775 8.857", "Si 5.774 1.926 8.857", "Si 5.774 5.775 8.857", "Si -0.001 1.925 10.218", "Si -0.001 5.775 10.218", "Si 3.849 1.925 10.218", "Si 3.849 5.775 10.218", "Si -0.001 0.000 11.578", "Si -0.001 3.850 11.578", "Si 3.849 0.000 11.578", "Si 3.849 3.850 11.578", "Si 1.924 0.000 12.939", "Si 1.924 3.850 12.939", "Si 5.774 0.000 12.939", "Si 5.774 3.850 12.939", "Si 1.924 1.925 14.299", "Si 1.924 5.775 14.299", "Si 5.774 1.925 14.299", "Si 5.774 5.775 14.299", "Si -0.001 1.925 15.660", "Si -0.001 5.774 15.660", "Si 3.849 1.925 15.660", "Si 3.849 5.775 15.660", "Si -0.001 0.000 17.020", "Si -0.001 3.850 17.020", "Si 3.849 0.000 17.020", "Si 3.849 3.850 17.020", "Si 1.924 0.000 18.381", "Si 1.924 3.850 18.381", "Si 5.774 0.000 18.381", "Si 5.774 3.850 18.381", "Si 1.925 1.925 19.741", "Si 1.924 5.775 19.741", "Si 5.774 1.925 19.741", "Si 5.774 5.775 19.741", "Si 0.000 1.924 21.102", "Si -0.001 5.774 21.102", "Si 3.850 1.924 21.102", "Si 3.849 5.774 21.101", "Si -0.001 -0.001 22.462", "Si -0.001 3.849 22.462", "Si 3.849 -0.001 22.462", "Si 3.849 3.849 22.462", "Si 1.924 -0.001 23.822", "Si 1.924 3.849 23.823", "Si 5.773 0.000 23.822", "Si 5.774 3.849 23.823", "Si 1.924 1.924 25.184", "Si 1.925 5.774 25.184", "Si 5.774 1.924 25.184", "Si 5.774 5.774 25.184", "Si -0.001 1.924 26.540", "Si 0.000 5.774 26.540", "Si 3.849 1.924 26.540", "Si 3.849 5.774 26.540", "Ge -0.002 -0.001 27.943", "Ge -0.001 3.849 27.943", "Ge 3.848 -0.001 27.943", "Ge 3.849 3.849 27.943", "Ge 1.923 0.000 29.405", "Ge 1.924 3.849 29.405", "Ge 5.773 -0.001 29.405", "Ge 5.774 3.850 29.404", "Ge 1.925 1.925 30.861", "Ge 1.925 5.774 30.861", "Ge 5.775 1.925 30.861", "Ge 5.775 5.774 30.861", "Ge 0.000 1.925 32.319", "Ge 0.000 5.775 32.319", "Ge 3.850 1.925 32.318", "Ge 3.850 5.774 32.319", "Ge -0.001 0.000 33.777", "Ge -0.001 3.850 33.777", "Ge 3.849 0.000 33.776", "Ge 3.848 3.849 33.777", "Ge 1.924 0.001 35.235", "Ge 1.924 3.850 35.235", "Ge 5.774 0.000 35.235", "Ge 5.774 3.850 35.235", "Ge 1.925 1.925 36.694", "Ge 1.924 5.775 36.692", "Ge 5.775 1.925 36.693", "Ge 5.774 5.775 36.693", "Ge 0.000 1.924 38.151", "Ge -0.001 5.775 38.151", "Ge 3.850 1.926 38.151", "Ge 3.849 5.775 38.151", "Ge 0.000 0.000 39.610", "Ge -0.001 3.850 39.609", "Ge 3.849 0.001 39.609", "Ge 3.849 3.851 39.609", "Ge 1.925 0.001 41.067", "Ge 1.924 3.851 41.067", "Ge 5.774 0.000 41.067", "Ge 5.774 3.850 41.067", "Ge 1.924 1.926 42.525", "Ge 1.924 5.775 42.525", "Ge 5.774 1.925 42.525", "Ge 5.774 5.774 42.526", "Ge -0.001 1.926 43.983", "Ge -0.001 5.775 43.983", "Ge 3.849 1.925 43.983", "Ge 3.849 5.775 43.983", "Ge 0.000 0.001 45.441", "Ge 0.000 3.850 45.441", "Ge 3.850 0.000 45.441", "Ge 3.850 3.850 45.442", "Ge 1.925 0.000 46.899", "Ge 1.925 3.849 46.899", "Ge 5.775 0.001 46.899", "Ge 5.775 3.851 46.900", "Ge 1.924 1.925 48.357", "Ge 1.924 5.774 48.357", "Ge 5.773 1.926 48.357", "Ge 5.774 5.776 48.357", "Ge -0.001 1.925 49.815", "Ge 0.000 5.775 49.816", "Ge 3.849 1.925 49.816", "Ge 3.849 5.775 49.815", "Ge 0.000 0.001 51.274", "Ge 0.000 3.850 51.273", "Ge 3.850 0.000 51.273", "Ge 3.850 3.851 51.273", "Ge 1.925 0.001 52.732", "Ge 1.925 3.850 52.731", "Ge 5.775 0.000 52.731", "Ge 5.775 3.850 52.731", "Ge 1.924 1.926 54.187", "Ge 1.924 5.775 54.187", "Ge 5.774 1.925 54.187", "Ge 5.774 5.775 54.187", "Ge -0.001 1.925 55.649", "Ge -0.001 5.775 55.649", "Ge 3.849 1.925 55.649", "Ge 3.849 5.775 55.649"], "doped": ["Si 0.018 0.004 0.642", "Si 0.018 3.854 0.642", "Si 3.868 0.004 0.642", "Si 3.868 3.854 0.642", "Si 1.943 0.004 1.995", "Si 1.943 3.854 1.995", "Si 5.793 0.004 1.995", "Si 5.793 3.854 1.995", "Si 1.943 1.929 3.354", "Si 1.943 5.779 3.354", "Si 5.793 1.929 3.354", "Si 5.793 5.779 3.354", "Si 0.018 1.929 4.712", "Si 0.018 5.779 4.712", "Si 3.868 1.929 4.712", "Si 3.868 5.779 4.712", "Si 0.018 0.004 6.069", "Si 0.018 3.854 6.069", "Si 3.868 0.004 6.070", "Si 3.868 3.854 6.069", "Si 1.943 0.004 7.427", "Si 1.943 3.854 7.427", "Si 5.793 0.004 7.427", "Si 5.793 3.854 7.427", "Si 1.943 1.930 8.785", "Si 1.943 5.779 8.785", "Si 5.793 1.930 8.785", "Si 5.793 5.779 8.785", "Si 0.018 1.930 10.143", "Si 0.018 5.779 10.143", "Si 3.868 1.930 10.142", "Si 3.868 5.778 10.142", "Si 0.018 0.004 11.500", "Si 0.018 3.854 11.502", "Si 3.868 0.004 11.498", "Si 3.868 3.854 11.500", "Si 1.944 0.004 12.856", "Si 1.944 3.854 12.859", "Si 5.791 0.004 12.856", "Si 5.791 3.854 12.859", "Si 1.944 1.928 14.215", "Si 1.944 5.781 14.215", "Si 5.790 1.928 14.216", "Si 5.790 5.781 14.216", "Si 0.018 1.926 15.569", "Si 0.018 5.782 15.569", "Si 3.867 1.928 15.577", "Si 3.867 5.780 15.577", "Si 0.017 0.004 16.931", "Si 0.018 3.854 16.919", "Si 3.867 0.004 16.938", "Si 3.867 3.854 16.933", "Si 1.938 0.004 18.295", "Si 1.934 3.854 18.283", "Si 5.795 0.004 18.295", "Si 5.800 3.854 18.283", "Si 1.932 1.935 19.647", "Si 1.932 5.773 19.647", "Si 5.802 1.935 19.646", "Si 5.802 5.773 19.646", "Si 0.017 1.939 21.020", "Si 0.017 5.769 21.020", "Si 3.867 1.959 20.979", "Si 3.867 5.749 20.979", "Si 0.018 0.004 22.370", "Si 0.017 3.854 22.392", "Si 3.869 0.005 22.276", "Si 3.867 3.854 22.380", "Si 2.009 0.004 23.707", "Si 1.948 3.854 23.749", "Si 5.728 0.004 23.708", "Si 5.786 3.854 23.749", "Si 1.957 1.934 25.115", "Si 1.957 5.774 25.115", "Si 5.775 1.934 25.116", "Si 5.775 5.774 25.116", "Si 0.016 1.944 26.499", "Si 0.016 5.765 26.498", "Si 3.866 1.931 26.490", "Si 3.866 5.776 26.490", "Ge 0.017 0.005 27.930", "Ge 0.018 3.855 27.941", "Ge 3.867 0.004 27.894", "Ge 3.867 3.854 27.899", "Ge 1.957 0.004 29.375", "Ge 1.959 3.854 29.383", "Ge 5.777 0.004 29.376", "Ge 5.776 3.854 29.383", "Ge 1.947 1.927 30.830", "Ge 1.947 5.781 30.830", "Ge 5.787 1.927 30.830", "Ge 5.787 5.781 30.830", "Ge 0.017 1.928 32.281", "Ge 0.017 5.780 32.281", "Ge 3.867 1.929 32.292", "Ge 3.867 5.780 32.292", "Ge 0.017 0.004 33.741", "Ge 0.017 3.854 33.739", "Ge 3.867 0.005 33.749", "Ge 3.867 3.854 33.747", "Ge 1.940 0.005 35.201", "Ge 1.940 3.854 35.200", "Ge 5.794 0.005 35.201", "Ge 5.794 3.854 35.199", "Ge 1.940 1.930 36.657", "Ge 1.940 5.779 36.657", "Ge 5.794 1.930 36.657", "Ge 5.794 5.779 36.657", "Ge 0.018 1.930 38.116", "Ge 0.018 5.779 38.116", "Ge 3.867 1.930 38.112", "Ge 3.867 5.779 38.112", "Ge 0.017 0.005 39.572", "Ge 0.018 3.854 39.572", "Ge 3.867 0.004 39.569", "Ge 3.867 3.854 39.570", "Ge 1.943 0.005 41.027", "Ge 1.943 3.854 41.028", "Ge 5.791 0.005 41.027", "Ge 5.792 3.854 41.028", "Ge 1.943 1.929 42.484", "Ge 1.943 5.779 42.484", "Ge 5.792 1.929 42.484", "Ge 5.792 5.779 42.484", "Ge 0.018 1.929 43.941", "Ge 0.018 5.779 43.941", "Ge 3.868 1.929 43.942", "Ge 3.868 5.779 43.942", "Ge 0.018 0.005 45.398", "Ge 0.018 3.854 45.397", "Ge 3.868 0.005 45.398", "Ge 3.868 3.854 45.398", "Ge 1.943 0.005 46.855", "Ge 1.943 3.854 46.855", "Ge 5.793 0.005 46.855", "Ge 5.793 3.854 46.855", "Ge 1.943 1.929 48.311", "Ge 1.943 5.779 48.311", "Ge 5.793 1.929 48.311", "Ge 5.793 5.779 48.311", "Ge 0.018 1.929 49.768", "Ge 0.018 5.779 49.768", "Ge 3.868 1.929 49.768", "Ge 3.868 5.779 49.768", "Ge 0.018 0.005 51.225", "Ge 0.018 3.854 51.225", "Ge 3.868 0.005 51.224", "Ge 3.868 3.854 51.224", "Ge 1.943 0.005 52.681", "Ge 1.943 3.854 52.681", "Ge 5.793 0.004 52.681", "Ge 5.793 3.854 52.681", "Ge 1.943 1.929 54.135", "Ge 1.943 5.779 54.135", "Ge 5.793 1.929 54.135", "Ge 5.793 5.779 54.135", "Ge 0.019 1.929 55.595", "Ge 0.019 5.779 55.595", "Ge 3.868 1.929 55.595", "Ge 3.868 5.779 55.595", "Cu 0.020 7.706 25.005"]}, "notes_on_the_results": {"warnings": ["At the interface r²SCAN puts Cu 0.39 eV lower in place of Ge, so the main values aren't those of its lowest site.", "Inside Ge, r²SCAN puts Cu 1.08 eV lower in place of Ge, so the main value from there isn't counted from its lowest site.", "In r²SCAN Cu lies lower inside Ge than on any site that was found at the interface."]}, "run_times": ["r²SCAN relaxation in our DFT code, 39 runs (160 to 161 atoms): 106 to 561 s each on 16 vCPUs (AMD EPYC, Intel Xeon).", "search of the dopant's sites with the learned potential PET-MAD (160 atoms): 506 s on 16 vCPUs (AMD EPYC).", "r²SCAN single point in our DFT code, 20 runs (2 to 161 atoms): 4 to 356 s each on 16 vCPUs (AMD EPYC).", "r²SCAN relaxation in our DFT code, 10 runs (161 to 321 atoms): 99 to 530 s each on 32 vCPUs (AMD EPYC).", "r²SCAN single point in our DFT code, 15 runs (160 to 321 atoms): 180 to 566 s each on 32 vCPUs (AMD EPYC).", "HSE06 single point in our DFT code, 7 runs (160 to 161 atoms): 99 to 382 s each on 32 vCPUs (AMD EPYC, Intel Xeon).", "HSE06 single point in our DFT code, 3 runs (161 atoms): 299 to 415 s each on 60 vCPUs (Intel Xeon).", "HSE06 single point in our DFT code (2 atoms): 8 s on 16 vCPUs (AMD EPYC).", "HSE06 single point in our DFT code, 3 runs (160 to 161 atoms): 2,198 to 5,862 s each on 60 vCPUs (Intel Xeon).", "r²SCAN band edges of a bulk crystal in our DFT code, 4 runs (2 atoms): 4 to 6 s each on 16 vCPUs (AMD EPYC).", "HSE06 band edges of a bulk crystal in our DFT code, 2 runs (2 atoms): 6 to 8 s each on 16 vCPUs (AMD EPYC)."]}